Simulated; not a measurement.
{"step": "CH3CHOH* → CH2CHOH* + H*", "face": "Ir(111)", "about": "Part of a network of reactions for the thermal atomic layer deposition of Ir on itself. The slab was cut from the crystal at rev-vdW-DF2's lattice (a = 3.859 Å), and is 11.1 Å thick, with its lowest 67% of atoms held. In rev-vdW-DF2's tests of this slab with Cl, CO and an adatom, a finer k-mesh than the energies' moved an energy of adsorption by up to 0.02 eV (1.0%), a wider cell (where the site was the same) by 0.05 eV (2.3%), and more held layers by 0.06 eV (2.9%), where the percentages are of those energies' mean size.", "method": "Plane-wave PAW DFT in our DFT code. rev-vdW-DF2 made the structures and vibrations, from starts that learned potentials proposed, and r²SCAN+rVV10, optB88-vdW and RPBE are single points on those structures. optB88-vdW is close kin to rev-vdW-DF2, so their agreement shows little, and RPBE has no dispersion, so it binds large fragments too weakly. A star marks what is adsorbed. Each fragment is alone in its cell on a clean face, where a film that grows is crowded and rough. Energies are electronic, with no zero-point energy unless they say so. The slab is Ir96, with its lowest 64 atoms held, in a cell of 1.03 nm² by 27.5 Å, with a dipole correction. Its k-mesh is 2×2 shifted for structures and 3×3 shifted for energies, which are extrapolated from a Gaussian smearing of 0.2 eV. Each energy had a search for lower electronic states. rev-vdW-DF2's also tested for a magnet, and the other methods have spin only where it found one. Wavenumbers are with the slab held still, so by the reduced mass the stretch of a bond to one of its atoms is too low, by up to about half where that atom is much the lighter. Reactants and products are each at their lowest found, and apart, from runs that aren't among those timed here. Atoms count as bonded within 1.22 times the sum of their covalent radii plus 0.1 Å, and hollows of different stacking aren't told apart.", "search": "The learned potential PET-MAD began 18 scans and 40 guesses with the bonds half made, and refined the lowest, which it also tried at 24 other places. Another learned potential climbed from 32 copies of the lowest tops. DFT tried 2 of the lowest paths, and a lower one may exist. Moves between sites and conformers are taken to be faster than the step. One calculator jumped between all these structures, which is the likely cause of any warning on its trajectory's energy.", "known_errors": ["Against 15 barriers of small molecules on Ru, Rh, Ir and NiAl, derived from measurements (three are those of functionals that match molecular beams, one of them RPBE), the mean absolute error was 0.41 eV (46% of the mean size) in rev-vdW-DF2, 0.50 (55%) in r²SCAN+rVV10, 0.35 (39%) in optB88-vdW and 0.16 (18%) in RPBE. On average rev-vdW-DF2 put the 7 from the gas 0.56 eV (77%) too low, the 5 splittings on the surface 0.29 eV (31%) too low and the 3 recombinations 0.28 eV (22%) too high. In rev-vdW-DF2, 29 differences between them of over 0.2 eV (0.87 on average) were 58% off, and 86% had the right sign. So rev-vdW-DF2 missed our pass mark (0.2 eV and 25%, with differences under 50% off and 85% right in sign). RPBE met it. Trends between faces are barely tested. No measured case had a halogen, a precursor or a large ligand, or was on Mo or a silicide.", "A random 162 steps were searched again on PET-MAD alone, about three times as hard and from another seed. In rev-vdW-DF2 its top was over 0.1 eV lower (about 14% of a typical barrier) in 24, and that much higher in 11. Only 10 of the lower ones were converged saddles that lead to the products, and those were at most 0.5 eV lower.", "As a test of the program alone, VASP made r²SCAN+rVV10 single points on the same structures for 1099 steps of smaller fragments without spin. Its barriers differed from our DFT code's by a mean 0.004 eV (0.6% of their mean size), and by at most 0.03."], "outcome": "The top is a saddle that was converged on DFT's forces, with a negative curvature along its mode. DFT relaxations from its two sides gave the structures before and after it. Those could stop at 0.05 eV/Å, so either may be a shelf and no true minimum.", "top_above_the_reactants_eV": {"rev-vdW-DF2": 0.57, "r²SCAN+rVV10": 0.53, "optB88-vdW": 0.68, "RPBE": 0.77, "range": "0.24 eV, 38% of their mean size (0.15 eV without RPBE)"}, "reaction_energy_eV": {"rev-vdW-DF2": -0.21, "r²SCAN+rVV10": -0.28, "optB88-vdW": -0.14, "RPBE": 0.01, "range": "0.29 eV, 181% of their mean size (0.14 eV without RPBE)", "signs": "too near zero to tell"}, "rates": {"about": "By transition-state theory, at kT/h over the highest in free energy of the top and the two sides, with no tunnelling, diffusion or count of equivalent paths. Where two fragments meet, a constant is per site, and is to be multiplied by both coverages. The adsorbate's atoms vibrate harmonically on a rigid slab, with imaginary modes and those under 50 cm⁻¹ raised to that, which understates the entropy of what is loosely bound.", "°C": [200, 300, 400], "forward": {"rev-vdW-DF2_zero_point_change_to_the_top_eV": -0.14, "rev-vdW-DF2_prefactor_over_the_top_at_300_°C_per_s": "2.3e+12", "log10_rate_constant_per_s": {"rev-vdW-DF2": [7.8, 8.6, 9.2], "r²SCAN+rVV10": [8.2, 9.0, 9.5], "optB88-vdW": [6.5, 7.6, 8.3], "RPBE": [5.6, 6.9, 7.7], "range": [2.6, 2.1, 1.8], "range_without_RPBE": [1.7, 1.4, 1.2]}}, "backward": {"rev-vdW-DF2_zero_point_change_to_the_top_eV": -0.02, "rev-vdW-DF2_prefactor_over_the_top_at_300_°C_per_s": "8.8e+12", "log10_rate_constant_per_s": {"rev-vdW-DF2": [4.8, 6.2, 7.3], "r²SCAN+rVV10": [4.5, 6.0, 7.0], "optB88-vdW": [4.4, 5.9, 7.0], "RPBE": [5.1, 6.5, 7.4], "range": [0.7, 0.6, 0.4], "range_without_RPBE": [0.4, 0.3, 0.3]}}}, "in_rev-vdW-DF2": {"apart": {"CH3CHOH*": "C to 1 Ir; O to 1 Ir", "CH2CHOH*": "C to 1 Ir (×2); O to 1 Ir", "H*": "H to 1 Ir"}, "along_the_path": {"before": {"eV_against_the_top_on_the_structures_mesh": -0.54, "parting_C1–H2_Å": 1.1, "bonded": "C to 1 Ir; O to 1 Ir"}, "top": {"eV_against_the_top_on_the_structures_mesh": 0.0, "parting_C1–H2_Å": 1.48, "bonded": "C to 1 Ir (×2); H to 1 Ir; O to 1 Ir"}, "after": {"eV_against_the_top_on_the_structures_mesh": -0.58, "parting_C1–H2_Å": 2.43, "bonded": "C to 1 Ir (×2); H to 2 Ir; O to 1 Ir"}}, "at_the_top": {"bonds_to_the_slab_Å": {"C1–Ir(s)": [2.28], "H2–Ir(s)": [1.63], "C5–Ir(s)": [2.1], "O7–Ir(s)": [2.29]}, "own_bonds_Å": {"C1–H3": 1.09, "C1–H4": 1.11, "C1–C5": 1.5, "C5–H6": 1.1, "C5–O7": 1.47, "O7–H8": 0.99}, "bader_charge_e": -0.0, "bader_charges_e": {"C1": -0.09, "H2": 0.06, "H3": 0.06, "H4": 0.06, "C5": 0.3, "H6": 0.06, "O7": -0.99, "H8": 0.56}, "work_function_eV": {"clean": 5.75, "with_it": 4.85}, "d_band_centre_of_the_bonded_atoms_when_clean_eV": -2.13, "largest_move_of_a_slab_atom_Å": 0.15, "wavenumbers_cm-1": "744i 147 158 206 261 300 444 495 604 654 758 848 956 1037 1083 1170 1174 1284 1386 2060 2907 2934 3041 3411", "structure_Å": "C1 0.00 0.00 2.30; H2 -0.91 0.97 1.66; H3 0.95 0.50 2.52; H4 -0.70 0.19 3.14; C5 0.15 -1.47 2.07; H6 0.80 -1.97 2.81; O7 -1.21 -2.02 2.20; H8 -1.14 -3.00 2.22; Ir(s) -0.46 0.56 0.14; Ir(s) 0.86 -1.83 0.12; Ir(s) -1.89 -1.85 0.02"}}, "run_times": ["a search for a fragment's poses with the learned potential PET-MAD (104 atoms): 730 s on 16 vCPUs (AMD EPYC).", "a search for a step's saddles with the learned potential PET-MAD (104 atoms): 1,623 s on 16 vCPUs (AMD EPYC).", "rev-vdW-DF2 search for a saddle and its ends in our DFT code, with the learned potential PET-MAD choosing the steps (104 atoms): 1,429 s on 16 vCPUs (AMD EPYC).", "rev-vdW-DF2 relaxation of a slab in our DFT code (96 atoms): 58 s on 16 vCPUs (AMD EPYC).", "rev-vdW-DF2 single point on a slab in our DFT code, with a search for lower electronic states, 3 runs (96 to 104 atoms): 30 to 686 s each on 16 vCPUs (AMD EPYC).", "r²SCAN+rVV10 single point on a slab in our DFT code, with a search for lower electronic states, 2 runs (96 to 104 atoms): 206 to 336 s each on 16 vCPUs (AMD EPYC).", "optB88-vdW single point on a slab in our DFT code, with a search for lower electronic states, 2 runs (96 to 104 atoms): 52 to 111 s each on 16 vCPUs (AMD EPYC).", "RPBE single point on a slab in our DFT code, with a search for lower electronic states, 2 runs (96 to 104 atoms): 39 to 98 s each on 16 vCPUs (AMD EPYC).", "searches for saddles and their ends with a learned potential, and not DFT (104 atoms): 10 s on one shared H100.", "rev-vdW-DF2 force constants of an adsorbate by finite differences in our DFT code, 2 runs (104 atoms): 659 to 906 s each on 16 vCPUs (AMD EPYC)."]}